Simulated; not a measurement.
{"formula": "Ca5PdIn4", "space_group": "P4/mmm", "property": "relaxed structure and formation energy", "method": {"name": "r²SCAN", "program": "dft", "known_error": "On alloys and other crystals with few anions or none in our tests, it missed measured formation enthalpies by 0.05 eV per atom and volumes by 1.5% on average. Its competing phases and elements may have used any of our builds. Put on one zero, their energies agreed within 0.13 meV per atom in nine of ten, but about one magnetic run in fifty ended in another state."}, "notes": ["A learned potential took the relaxation's first steps, and DFT finished it. No distortion of lower symmetry was looked for, except any that an order of spins or orbitals brings, so the crystal may be unstable against one.", "The hull is built from a list of measured and predicted phases of these elements, in the same method. Most of those were relaxed by a learned potential and then loosely by DFT, which in a few left the potential's cell as it was.", "In our tests the cohesive energies of 22 transition metals missed by 0.4 eV per atom on average, and a compound carries its elements' errors in proportion.", "The states at the Fermi level are averaged over about 0.1 eV.", "A label such as Ca1 counts that element's sites, in the structure's order.", "The formation energy is relative to fcc Ca, fcc Pd (ferromagnetic in r²SCAN, unlike the real metal; the moments lower that metal by about 10 meV per Pd atom) and tetragonal In.", "Our list of phases has no other structure of this formula, so none was compared."], "values": {"formation_energy_eV_per_atom": -0.577, "energy_above_hull_meV_per_atom": 40, "cohesive_energy_eV_per_atom": 2.99, "band_gap_eV": 0.0, "states_at_fermi_level_per_eV_per_atom": 0.47, "unenhanced_sommerfeld_coefficient_mJ_per_K2_per_mol_of_atoms": 1.1, "density_g_per_cm3": 4.75, "volume_Å3_per_atom": 26.8, "magnetic_order": "none", "dimensions_of_bonding": 3, "is_polar": false, "nearest_neighbours_Å": {"Ca–Pd": 3.12, "Ca–In": 3.3}, "neighbours": {"Ca1": "8 In at 3.32 Å and 4 Ca at 3.73 Å", "Ca2": "8 In at 3.30 Å and 4 Ca at 3.73 Å", "Ca3": "4 Pd at 3.12 Å, 4 In at 3.30 Å and 5 Ca (1 at 3.32 and 4 at 3.73 Å)", "Pd": "8 Ca at 3.12 Å and 2 In at 3.64 Å", "In1": "8 Ca (4 at 3.30 and 4 at 3.32 Å) and 4 In at 3.73 Å", "In2": "8 Ca at 3.30 Å, 1 Pd at 3.64 Å and 4 In at 3.73 Å"}, "shortest_distances_of_other_pairs_Å": {"Pd–Pd": 3.73}, "lowest_mixture_of_other_formulas": [{"formula": "CaIn", "space_group": "I4/mmm", "share_of_atoms": 0.7, "formation_energy_eV_per_atom": -0.586, "structure_is_from": "the Materials Project"}, {"formula": "Ca2Pd2In", "space_group": "C2/c", "share_of_atoms": 0.167, "formation_energy_eV_per_atom": -0.768, "structure_is_from": "the Materials Project"}, {"formula": "Ca5Pd2In", "space_group": "I4/mcm", "share_of_atoms": 0.133, "formation_energy_eV_per_atom": -0.594, "structure_is_from": "Alexandria"}], "energy_above_that_mixture_meV_per_atom": 40}, "structure": {"cell": {"a": 3.733, "c": 19.236}, "sites": [["Ca", "1a", 0, 0, 0], ["Ca", "2g", 0, 0, 0.2079], ["Ca", "2g", 0, 0, 0.4137], ["Pd", "1d", 0.5, 0.5, 0.5], ["In", "2h", 0.5, 0.5, 0.1046], ["In", "2h", 0.5, 0.5, 0.3108]], "relaxed_in": "r²SCAN", "before_relaxation": {"source": "a calculated one from the Alexandria database", "space_group": "P4/mmm", "cell": {"a": 3.784, "c": 19.035}, "sites": [["Ca", "1a", 0, 0, 0], ["Ca", "2g", 0, 0, 0.2069], ["Ca", "2g", 0, 0, 0.413], ["Pd", "1d", 0.5, 0.5, 0.5], ["In", "2h", 0.5, 0.5, 0.1044], ["In", "2h", 0.5, 0.5, 0.3093]]}}, "notes_on_the_results": {"notes": ["No moments survive from a start with parallel spins."]}, "run_times": {"relaxation_and_ground_state": ["The learned potential PET-MAD, first guess at the structure, which DFT may not use (10 atoms): 14 s on 4 vCPUs (AMD EPYC).", "r²SCAN single point, 4 runs (10 atoms): from 9 s (128 k-points, light settings) to 20 s (507 k-points) on 4 vCPUs (AMD EPYC), summing to 59 s.", "r²SCAN relaxation (10 atoms, 144 k-points, 4 steps): 10 s on 16 vCPUs (AMD EPYC).", "r²SCAN single point with band energies (10 atoms, 162 k-points, bands at 100 k-points): 11 s on 16 vCPUs (AMD EPYC).", "Together these used 10 vCPU-minutes."]}}